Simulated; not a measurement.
{"formula": "Pr2Ir3Ge5", "space_group": "Ibam", "property": "Mössbauer parameters", "of": {"nucleus": "193Ir"}, "method": {"name": "r²SCAN", "program": "our DFT code", "known_error": "These runs use's own PAW data, which differ from the ground state's."}, "notes": ["Spin–orbit coupling is left out, which can move the gradients at and beside Ir. In our tests it moved some heavy elements' by next to nothing, and Bi's in Bi₂Se₃ by over half.", "The line was fitted to shifts from −2.26 to +0.26 mm/s, so one outside that range may be further off.", "The remaining notes are on the crystal's structure and ground state.", "Pr is calculated as trivalent, with its 4f electrons held in the core, so their moment and levels are left out. Its PAW file is pslibrary's, regenerated with an added f projector that was set by agreement with VASP.", "The ground state's values with spin–orbit coupling are our DFT code's without it, plus the changes that VASP finds in r²SCAN, since our DFT code can't add it with our PAW files that hold 4f electrons in the core."], "values": {"sites": {"Ir1": {"isomer_shift_mm_per_s": -0.84, "quadrupole_splitting_mm_per_s": -3.04, "Vzz_1e21_V_per_m2": -18.5, "asymmetry": 0.65, "Vzz_axis": "along a"}, "Ir2": {"isomer_shift_mm_per_s": 0.28, "quadrupole_splitting_mm_per_s": -0.99, "Vzz_1e21_V_per_m2": -6.22, "asymmetry": 0.45, "Vzz_axis": "at 38° to its shortest bond (to Ge)"}}, "mean_isomer_shift_mm_per_s": -0.09}, "structure": {"cell": {"a": 10.222, "b": 11.949, "c": 6.114}, "sites": [["Pr", "8j", 0.2296, 0.3682, 0], ["Ir", "4a", 0, 0, 0.25], ["Ir", "8j", 0.1102, 0.6405, 0], ["Ge", "4b", 0.5, 0, 0.25], ["Ge", "8g", 0, 0.2267, 0.25], ["Ge", "8j", 0.158, 0.1011, 0]], "relaxed_in": "r²SCAN", "starting_structure": "a calculated one from the Materials Project"}, "ground_state": {"method": "r²SCAN", "program": "our DFT code", "energy_above_hull_meV_per_atom": 0, "magnetic_order_without_4f_moments": "none"}, "notes_on_the_results": {"notes": ["The parameters are for atoms at rest. Velocities are for the γ ray of 73 keV. The splitting has the sign of eQVzz, for the ground level's tabulated quadrupole moment Q of +751 mb (Stone, IAEA, INDC(NDS)-0833, 2021). A site's number counts its element's sites in the structure's order.", "By Löwdin's projections in our DFT code, Ir1's d orbitals hold 8.06 electrons, and dxy + dx²−y² − (dxz + dyz)/2 − dz² is −0.10, with z along the axis of Vzz; Ir2's d orbitals hold 8.10 electrons, and dxy + dx²−y² − (dxz + dyz)/2 − dz² is +0.05, with z along the axis of Vzz. These counts move charge from anions to cations, so they compare only between sites with like neighbours, and to about 0.03 electron. A positive imbalance makes Vzz more positive, but uneven p orbitals, which aren't counted, often outweigh it.", "The isomer shift is against Ir metal, from the density at the nucleus by a straight line that is fitted to the measured shifts of 7 sites. So few sites make the known error itself unsure, and five of them are complex ions, which we calculated in salts of our own choice. Any hyperfine field from the 4f moments of Pr is left out."]}, "run_times": {"this_property": ["Our DFT code, r²SCAN single point with electric field gradients (20 atoms, 540 k-points): 2.1 min on 4 vCPUs (Intel Xeon).", "Our DFT code, r²SCAN single point with electric field gradients on a coarser k-mesh as a check (20 atoms, 288 k-points): 3.3 min on 4 vCPUs (Intel Xeon).", "Our DFT code, r²SCAN single point (20 atoms, 288 k-points): 38 s on 16 vCPUs (AMD EPYC).", "Together these used 32 vCPU-minutes."]}}